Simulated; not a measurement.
{"formula": "Tl2Np3SnS8", "space_group": "R3m", "property": "magnetic ground state among collinear orders", "method": {"name": "r²SCAN+rVV10", "program": "dft", "known_error": "On compounds of Ce, Yb and the actinides in our tests, it told rightly whether a magnet has a net moment or is an antiferromagnet in 29 of 41, and gave moments to 30 of 43 that have no magnetic order."}, "notes": ["The moments are spins alone, and a site's is that within a sphere whose radius is about 0.4 of its atom's shortest bond.", "A label such as S1 counts that element's sites, in the structure's order.", "The values with spin–orbit coupling rest on a further run, with no atom moved and the spins started along c. All the others leave it out. A small change in an actinide's spin doesn't show that the coupling matters little.", "A partly filled 5f shell has several states in r²SCAN, and a calculation can end in one that is up to 0.1 eV per atom above the lowest, with another gap and another ranking of the magnetic orders.", "The moments on neptunium are the spins alone, without the orbital moment, which opposes the spin and is usually as large or larger. The real moments on neptunium, and their order, may be quite different, or they may vanish.", "The fillings of the 5f orbitals in these states weren't compared, so some of the difference between them may not be a coupling of the spins.", "r²SCAN puts the filled 5f levels of neptunium too high and the empty ones too low, so the real gap may be much wider than r²SCAN's."], "caution": "Some of these results are doubtful; see the notes after them.", "structure": {"cell": {"a": 8.013, "c": 23.041}, "sites": [["Tl", "3a", 0, 0, 0], ["Tl", "3a", 0, 0, 0.3635], ["Np", "9b", 0.1651, 0.8349, 0.2036], ["Sn", "3a", 0, 0, 0.7574], ["S", "3a", 0, 0, 0.1408], ["S", "3a", 0, 0, 0.5968], ["S", "9b", 0.1623, 0.8377, 0.4721], ["S", "9b", 0.1793, 0.8207, 0.9328]], "relaxed_in": "r²SCAN+rVV10", "starting_structure": "a calculated one from the Alexandria database"}, "values": {"magnetic_order": "antiferromagnetic", "kind_of_order_is_decided_in_this_method": true, "net_moment_μB_per_formula_unit": 0.0, "site_moments_μB": {"Np": [2.92, -2.92], "S1": [0.07, -0.07], "S3": [0.06, -0.06, 0.0], "S4": [0.08, -0.08]}, "with_spin_orbit": {"sizes_of_spin_moments_μB": {"Np": 2.75}}, "without_it_on_the_same_k_points": {"sizes_of_spin_moments_μB": {"Np": 2.92}}, "list_of_orders": [{"order": "the ground state's order (spins opposed in none of the Np–Np pairs at 3.96 Å, 2/3 at 4.04 Å and 1/3 at 8.03 Å)", "energy_meV_per_magnetic_atom": -122}, {"order": "spins opposed in 2/3 of the Np–Np pairs at 3.96 Å, none at 4.04 Å and 1/3 at 8.03 Å", "energy_meV_per_magnetic_atom": -121}, {"order": "spins opposed in 2/3 of the Np–Np pairs at 3.96 Å, 2/3 at 4.04 Å and 1/3 at 8.03 Å", "energy_meV_per_magnetic_atom": -113}, {"order": "spins opposed in 2/3 of the Np–Np pairs at 3.96 Å, 2/3 at 4.04 Å and 2/3 at 8.03 Å", "energy_meV_per_magnetic_atom": -81}, {"order": "parallel spins", "energy_meV_per_magnetic_atom": 0}]}, "ground_state": {"method": "r²SCAN+rVV10", "program": "dft", "energy_above_hull_meV_per_atom": 149}, "notes_on_the_results": {"notes": ["By their coarse meshes of k-points, the list's energies can be several meV off.", "Spins are parallel out to 3.97 Å, and opposed in 2/3 of the Np–Np pairs at 4.04 Å. The spins form (101) layers 3.4 Å apart, two up and two down.", "This is the lowest state found from seven collinear starts. The list's distances and energies, per Np, are from rougher runs with fewer k-points, on the structure relaxed from parallel spins. With the two compared states relaxed and with the full k-points, this state lies 52 meV per Np below parallel spins. The list leaves out further states, from −1.6 up.", "In its magnetic order, a distortion shifts atoms by up to 0.01 Å, which is averaged out in the structure that is given.", "The ground state's band edges weren't searched for again with spin–orbit coupling, so its gap with that may be too wide."]}}